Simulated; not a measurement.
{"formula": "KP4N7", "space_group": "Pmn2_1", "property": "band gap", "method": {"name": "HSE06, without phonons or spin–orbit coupling, but for the values that name the coupling", "program": "dft", "known_error": "In our tests on crystals other than halides to which it gave 4 to 6 eV, HSE06 missed 14 measured band gaps by 0.4 eV on average, nearly always too narrow, and 28 edges of absorption by as much, either way."}, "notes": ["HSE06's band edges were sought on its k-mesh, at points where the ground state's bands lie at or near their edges, and where its own levels pointed to a narrower gap. So a place that symmetry doesn't fix is usually taken from those bands, and is only rough.", "Coordinates of k are in the reciprocal axes of the conventional cell."], "values": {"band_gap_eV": 5.65, "gap_type": "direct", "valence_top_at": "near k = (0, 0, 0.38)", "conduction_bottom_at": "near k = (0, 0, 0.38)", "least_direct_gap_eV": 5.65, "band_gap_with_spin_orbit_eV": 5.65}, "structure": {"cell": {"a": 12.15, "b": 4.957, "c": 4.668}, "sites": [["K", "2a", 0, 0.2144, 0], ["P", "4b", 0.1187, 0.6735, 0.4893], ["P", "4b", 0.2477, 0.8211, 0.0154], ["N", "2a", 0, 0.75, 0.6022], ["N", "4b", 0.1339, 0.7494, 0.1586], ["N", "4b", 0.1486, 0.366, 0.5592], ["N", "4b", 0.2152, 0.8765, 0.6616]], "relaxed_in": "r²SCAN", "starting_structure": "a calculated one from the Alexandria database"}, "ground_state": {"method": "r²SCAN", "program": "dft", "energy_above_hull_meV_per_atom": 0, "band_gap_eV": 4.75, "magnetic_order": "none"}, "notes_on_the_results": {"notes": ["Spin–orbit coupling doesn't change the gap in r²SCAN on this structure, and so is taken not to change HSE06's."]}, "run_times": {"this_property": ["HSE06 single point with band energies (24 atoms, 18 k-points, bands at 11 k-points): 9 s on 16 vCPUs (AMD EPYC).", "r²SCAN+SOC single point with band energies (24 atoms, 32 k-points, with a search for the band edges over many further k-points): 1.8 min on 16 vCPUs (Intel Xeon).", "Together these used 32 vCPU-minutes.", "Of these, the runs added for a study of the band edges with spin–orbit coupling (methods run: r²SCAN+SOC) used 29 vCPU-minutes.", "A calculation may also rest on runs that weren't added for it."]}}